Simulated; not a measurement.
{"step": "Co(iPr-amd)2* → Co(iPr-amd)* + iPr-amd*", "covered_by": "H*, 16 in the cell, or 10.2 a nm²", "abbreviations": {"iPr-amd": "N,N'-diisopropylacetamidinate, C8H17N2"}, "face": "CoSi(100)", "about": "Part of a network of reactions for the thermal atomic layer deposition of CoSi on itself. The slab was cut from the crystal at rev-vdW-DF2's lattice (a = 4.419 Å), and is 7.5 Å thick, with its lowest 50% of atoms held and Co and Si outermost. In rev-vdW-DF2 it had the lowest surface energy, by only 1 to 3%, of 29 endings of 6 low-index faces that aren't polar, each in its smallest cell, at chemical potentials midway between those of the film's equilibria with its two neighbouring solids. In rev-vdW-DF2's tests of this slab with Cl, CO and an adatom, a finer k-mesh than the energies' moved an energy of adsorption by up to 0.008 eV (0.5%), a wider cell (where the site was the same) by 0.005 eV (0.3%), and more held layers by 0.01 eV (0.7%), where the percentages are of those energies' mean size. The clean slab has no moment in rev-vdW-DF2, but r²SCAN+rVV10 has a magnetic state that is 20 meV an atom lower, which isn't used.", "method": "Plane-wave PAW DFT in our DFT code. rev-vdW-DF2 made the structures and vibrations, from starts that learned potentials proposed, and r²SCAN+rVV10, optB88-vdW and RPBE are single points on those structures. optB88-vdW is close kin to rev-vdW-DF2, so their agreement shows little. RPBE has no dispersion, so it binds large fragments too weakly, to the slab and to each other. A star marks what is adsorbed. Energies are electronic, with no zero-point energy unless they say so. PET-MAD ran with D3 dispersion. The slab is Co64Si64, with its lowest 64 atoms held, in a cell of 1.56 nm² by 27.5 Å, with a dipole correction. Its k-mesh is 2×2 shifted for structures and 2×2 shifted for energies, which are extrapolated from a Gaussian smearing of 0.2 eV. Each energy had a search for lower electronic states. rev-vdW-DF2's also tested for a magnet, and the other methods have spin only where it found one. In a bond or a structure the slab's atoms are marked (s) and the layer's (l), and z is from the slab's highest atom under the layer alone. Atoms count as bonded within 1.22 times the sum of their covalent radii plus 0.1 Å, and hollows of different stacking aren't told apart. Wavenumbers are with the slab held still, so by the reduced mass the stretch of a bond to one of its atoms is too low, by up to about half where that atom is much the lighter. The layer is held still too, so the stretch of a heavy atom's bond to one of its light atoms can be several times too low. The layer's copies are spectators, and whatever the equation names is added to them. Every structure has that same count, which stay whole on the slab but are arranged anew, and its energy is taken against the layer alone, as its own search arranged it, which needn't be the lowest way. What is added can squeeze the spectators into the rest of a small cell, which can cost more than on a wide face at this coverage. Only a metal atom that is added, bare or in a complex, may bond to spectators, and not if one of its ligands is their like. Any other bond to one counts as another species, and so as another step. Whether such a layer would form, or last at a process's temperature, isn't tested here. Each reactant and product is at its lowest found, in a cell of its own with the whole layer. But Co(iPr-amd)2* was sought by landing the free molecule, so a lower form may lie behind a barrier. A path may pass through such a form, and the values still count from the given one.", "the_layer_alone_in_rev-vdW-DF2": {"copies_by_their_bonds": {"H to 1 Co": 8, "H to 1 Co and 1 Si": 8}}, "search": "The learned potential PET-MAD began 32 scans, tried tops in 128 further arrangements of the spectators, and refined the lowest. DFT tried 3 of its lowest paths, and a lower one may exist. Moves between sites, of the spectators too, are taken to be faster than the step.", "known_errors": ["Against 15 barriers of small molecules on Ru, Rh, Ir and NiAl, derived from measurements (three are those of functionals that match molecular beams, one of them RPBE), the mean absolute error was 0.41 eV (46% of the mean size) in rev-vdW-DF2, 0.50 (55%) in r²SCAN+rVV10, 0.35 (39%) in optB88-vdW and 0.16 (18%) in RPBE. On average rev-vdW-DF2 put the 7 from the gas 0.56 eV (77%) too low, the 5 splittings on the surface 0.29 eV (31%) too low and the 3 recombinations 0.28 eV (22%) too high. In rev-vdW-DF2, 29 differences between them of over 0.2 eV (0.87 on average) were 58% off, and 86% had the right sign. So rev-vdW-DF2 missed our pass mark (0.2 eV and 25%, with differences under 50% off and 85% right in sign). RPBE met it. Trends between faces are barely tested. No measured case had a halogen, a precursor or a large ligand, or was on Mo or a silicide.", "In all 26 whole reactions that were checked against tabulated enthalpies (of metal halides, carbonyls and RuO₄), all four methods put the way from the gaseous precursor to the film too far uphill, by a mean 1.6 to 1.9 eV a molecule (47% to 57% of the mean size). Their spread doesn't show this error, and how it's shared among the steps is unknown.", "That check is of clean faces. Among spectators only two values were checked, water's binding among O on Ru and CO's barrier to burning among O on Rh (with 0.44 of a layer, against the measured 0.5), and the mean absolute error was 0.18 eV (20% of the mean size) in rev-vdW-DF2, 0.33 (37%) in r²SCAN+rVV10, 0.18 (21%) in optB88-vdW and 0.27 (30%) in RPBE. These are too few for a pass.", "A lower arrangement may exist. A fragment that is no step's reactant has seldom had such a start.", "Of 161 random states and tops on covered faces, a search twice as long from another seed found one lower by over 0.1 eV for 29 (18%), by 1.12 eV at most, and only a higher one for 25. It found one for 1 of the 2 that had none.", "In 14 random cases with no spin in the narrower cells, VASP's r²SCAN+rVV10 gave the saddles' heights over their two ends within 0.008 eV of this program's on average (1.0% of their mean size), and 0.04 eV at worst."], "outcome": "On the lowest proposed path DFT couldn't converge this step's saddle, so the barrier is only an estimate, which may be too high or too low. The top is no stationary point: DFT relaxed it with its reacting coordinates held where PET-MAD's path was highest, and with springs on any other bond within the adsorbate that was about to part. ", "top_above_the_reactants_eV": {"clean": {"rev-vdW-DF2": 0.0, "r²SCAN+rVV10": 0.0, "optB88-vdW": 0.0, "RPBE": 0.0}}, "top_above_the_free_molecule_eV": {"clean": {"rev-vdW-DF2": -4.35, "r²SCAN+rVV10": -3.99, "optB88-vdW": -4.43, "RPBE": -0.25}}, "entrance": "PET-MAD pressed the molecule through the layer onto the slab and lifted it off in several ways, and DFT relaxed only the highest point of the lowest one or two, with the height of its centre held and springs that keep its bonds from stretching far, which can raise it. A point whose layer then moved by over 0.8 Å is passed over, so the easiest way in may be lower. It lay 3.2 Å from the slab, and at -1.06 eV against the free molecule in rev-vdW-DF2. So no clear barrier over the gas was seen, but the potential may hide one further in. The layer moved by up to 0.5 Å in that relaxation, so a point further in may lie higher.", "in_rev-vdW-DF2": {"apart": {"Co(iPr-amd)2*": "Co to 3 Co and 2 Si; N to 1 Si (×2); N to 1 Co (×2)"}, "at_the_top": {"bonds_to_the_slab_Å": {"Co1–Si(s)": [2.34, 2.63], "N7–Si(s)": [1.87], "N18–Co(s)": [1.97]}, "own_bonds_Å": {"C2–C6": 1.51, "C6–N7": 1.34, "N7–C8": 1.49, "C8–C10": 1.54, "C8–C14": 1.53, "C6–N18": 1.36, "N18–C19": 1.5, "C19–C21": 1.51, "C19–C25": 1.53, "C29–C33": 1.51, "Co1–N34": 2.05, "C33–N34": 1.34, "N34–C35": 1.47, "C35–C37": 1.54, "C35–C41": 1.54, "Co1–N45": 2.11, "C33–N45": 1.33, "N45–C46": 1.47, "C46–C48": 1.54, "C46–C52": 1.54}, "bader_charge_e": -0.51, "bader_charges_e": {"Co1": 0.57, "C2": 0.02, "C6": 0.96, "N7": -1.37, "C8": 0.32, "C10": 0.02, "C14": 0.02, "N18": -1.04, "C19": 0.32, "C21": 0.02, "C25": 0.01, "C29": 0.01, "C33": 1.03, "N34": -1.12, "C35": 0.37, "C37": 0.03, "C41": 0.01, "N45": -1.13, "C46": 0.35, "C48": 0.02, "C52": 0.01}, "work_function_eV": {"the_layer_alone": 4.95, "with_it": 3.69}, "moment_of_the_cell_μB": 1.32, "to_the_nearest_spectators_Å": ["Co1–H(l) 1.64", "H47–H(l) 1.79", "H36–H(l) 1.89"]}}, "notes": ["Each method takes the free molecule at its own lowest spin, with 1 unpaired electron in rev-vdW-DF2, but 3 in r²SCAN+rVV10 and 3 in RPBE. On the surface they all began from rev-vdW-DF2's spin, so one that favours another may bind it too weakly, by up to several tenths of an eV.", "The clean face's top is no saddle.", "The two faces' tops are bound in unlike ways, so their difference includes a change of path.", "Where a top lies below the reactants or the products, the barrier is only the rise to the higher of those.", "In RPBE the reactant lies above the free molecule at this structure, so barriers and rates from that state mean little there."], "doubts": ["Some of these results are doubtful; see the notes after them."], "notes_on_the_results": {"doubts": ["Co(iPr-amd)2* has a moment, but r²SCAN+rVV10 would make the whole slab a magnet. So that method ran without spin, and its energy includes rev-vdW-DF2's change with spin, of -0.07 eV.", "Co(iPr-amd)2* on the clean face has a moment, but r²SCAN+rVV10 would make the whole slab a magnet. So that method ran without spin, and its energy includes rev-vdW-DF2's change with spin, of -0.08 eV.", "The top has a moment, but r²SCAN+rVV10 would make the whole slab a magnet. So that method ran without spin, and its energy includes rev-vdW-DF2's change with spin, of -0.07 eV.", "The clean face's top has a moment, but r²SCAN+rVV10 would make the whole slab a magnet. So that method ran without spin, and its energy includes rev-vdW-DF2's change with spin, of -0.08 eV.", "Another path has a saddle in rev-vdW-DF2, at +1.06 eV from this top."]}, "run_times": ["a search for a fragment's layers with the learned potential PET-MAD (165 atoms): 6,448 s on 16 vCPUs (Intel Xeon).", "anneals by molecular dynamics, and relaxations with a learned potential, and not DFT (144 atoms): 47 s on one shared H100.", "relaxations with a learned potential, and not DFT (144 atoms): 1 s on one shared H100.", "rev-vdW-DF2 relaxation of a slab in our DFT code, 4 runs (144 atoms): 123 to 362 s each on 16 vCPUs (AMD EPYC, Intel Xeon).", "rev-vdW-DF2 single point on a slab in our DFT code, with a search for lower electronic states, 5 runs (144 to 199 atoms): 45 to 2,701 s each on 16 vCPUs (AMD EPYC, Intel Xeon).", "a search for a fragment's poses with the learned potential PET-MAD (183 atoms): 3,096 s on 16 vCPUs (AMD EPYC).", "a search for a step's saddles with the learned potential PET-MAD, 2 runs (183 to 199 atoms): 6,171 to 8,229 s each on 16 vCPUs (AMD EPYC, Intel Xeon).", "a search for a fragment's poses among spectators with the learned potential PET-MAD (199 atoms): 2,786 s on 16 vCPUs (AMD EPYC).", "rev-vdW-DF2 search for a saddle and its ends in our DFT code, with the learned potential PET-MAD choosing the steps (199 atoms): 22,582 s on 16 vCPUs (Intel Xeon).", "r²SCAN+rVV10 single point on a slab in our DFT code, with a search for lower electronic states, 2 runs (144 to 199 atoms): 218 to 681 s each on 16 vCPUs (AMD EPYC, Intel Xeon).", "optB88-vdW single point on a slab in our DFT code, with a search for lower electronic states, 2 runs (144 to 199 atoms): 55 to 1,548 s each on 16 vCPUs (AMD EPYC, Intel Xeon).", "RPBE single point on a slab in our DFT code, with a search for lower electronic states, 2 runs (144 to 199 atoms): 41 to 1,111 s each on 16 vCPUs (AMD EPYC, Intel Xeon).", "rev-vdW-DF2 force constants of an adsorbate by finite differences in our DFT code, 10 runs (199 atoms): 2,154 to 6,434 s each on 16 vCPUs (Intel Xeon)."]}